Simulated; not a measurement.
{"fragment": "C2", "formula": "C2", "covered_by": "CO*, 8 in the cell, or 7.9 a nm²", "face": "Ru(0001)", "about": "Part of a network of reactions for the thermal atomic layer deposition of Ru on itself. The slab was cut from the crystal at rev-vdW-DF2's lattice (a = 2.711, c = 4.276 Å), and is 6.4 Å thick, with its lowest 50% of atoms held. In rev-vdW-DF2's tests of this slab with Cl, CO and an adatom, a finer k-mesh than the energies' moved an energy of adsorption by up to 0.01 eV (0.5%), a wider cell (where the site was the same) by 0.01 eV (0.6%), and more held layers by 0.07 eV (3.3%), where the percentages are of those energies' mean size.", "method": "Plane-wave PAW DFT in our DFT code. rev-vdW-DF2 made the structures and vibrations, from starts that learned potentials proposed, and r²SCAN+rVV10, optB88-vdW and RPBE are single points on those structures. optB88-vdW is close kin to rev-vdW-DF2, so their agreement shows little. RPBE has no dispersion, so it binds large fragments too weakly, to the slab and to each other. A star marks what is adsorbed. Energies are electronic, with no zero-point energy unless they say so. PET-MAD ran with D3 dispersion. The slab is Ru64, with its lowest 32 atoms held, in a cell of 1.02 nm² by 22.5 Å, with a dipole correction. Its k-mesh is 2×2 shifted for structures and 3×3 shifted for energies, which are extrapolated from a Gaussian smearing of 0.2 eV. Each energy had a search for lower electronic states. rev-vdW-DF2's also tested for a magnet, and the other methods have spin only where it found one. In a bond or a structure the slab's atoms are marked (s) and the layer's (l), and z is from the slab's highest atom under the layer alone. Atoms count as bonded within 1.22 times the sum of their covalent radii plus 0.1 Å, and hollows of different stacking aren't told apart. Wavenumbers are with the slab held still, so by the reduced mass the stretch of a bond to one of its atoms is too low, by up to about half where that atom is much the lighter. The layer is held still too, so the stretch of a heavy atom's bond to one of its light atoms can be several times too low. The layer's copies are spectators, and whatever the equation names is added to them. Every structure has that same count, which stay whole on the slab but are arranged anew, and its energy is taken against the layer alone, as its own search arranged it, which needn't be the lowest way. What is added can squeeze the spectators into the rest of a small cell, which can cost more than on a wide face at this coverage. Only a metal atom that is added, bare or in a complex, may bond to spectators, and not if one of its ligands is their like. Any other bond to one counts as another species, and so as another step. Whether such a layer would form, or last at a process's temperature, isn't tested here.", "the_layer_alone_in_rev-vdW-DF2": {"copies_by_their_bonds": {"C to 1 Ru": 8}}, "known_errors": ["Against 9 binding energies of H, O and small molecules on Ru, Rh and Ir, derived from measurements, the mean absolute error was 0.33 eV (29% of the mean size) in rev-vdW-DF2, 0.49 (43%) in r²SCAN+rVV10, 0.33 (29%) in optB88-vdW and 0.29 (25%) in RPBE. In rev-vdW-DF2, all of them were too strong. RPBE's error is mostly that of NH₃ and two alkanes, which it binds too weakly or not at all. In rev-vdW-DF2, 7 differences between them of over 0.2 eV (0.61 on average) were 25% off, and 100% had the right sign. So rev-vdW-DF2 missed our pass mark (0.2 eV and 25%, with differences under 50% off and 85% right in sign). Trends between faces are barely tested. No measured case had a halogen, a precursor or a large ligand, or was on Mo or a compound.", "No measured case had B, Si, P, a bare cluster or a C–C scission, and the error in an energy of formation grows with each atom.", "That check is of clean faces. Among spectators only two values were checked, water's binding among O on Ru and CO's barrier to burning among O on Rh (with 0.44 of a layer, against the measured 0.5), and the mean absolute error was 0.18 eV (20% of the mean size) in rev-vdW-DF2, 0.33 (37%) in r²SCAN+rVV10, 0.18 (21%) in optB88-vdW and 0.27 (30%) in RPBE. These are too few for a pass.", "A lower arrangement may exist. A fragment that is no step's reactant has seldom had such a start.", "Of 161 random states and tops on covered faces, a search twice as long from another seed found one lower by over 0.1 eV for 29 (18%), by 1.12 eV at most, and only a higher one for 25. It found one for 1 of the 2 that had none.", "In 14 random cases with no spin in the narrower cells, VASP's r²SCAN+rVV10 gave the saddles' heights over their two ends within 0.008 eV of this program's on average (1.0% of their mean size), and 0.04 eV at worst."], "search": "The learned potential PET-MAD relaxed 56 starts, and then 32 changes to the lowest. Some were set aside, as it bonded to a spectator (4 starts). Another learned potential relaxed the lowest again. DFT relaxed 5 of the proposed structures.", "reaction": "2 CH4(g) → C2* + 4 H2(g)", "its_energy_eV": {"covered": {"rev-vdW-DF2": 3.36, "r²SCAN+rVV10": 3.73, "optB88-vdW": 3.63, "RPBE": 4.62, "range": "1.26 eV, 33% of their mean size (0.37 eV without RPBE)", "signs": "agree"}, "clean": {"rev-vdW-DF2": 2.94, "r²SCAN+rVV10": 3.14, "optB88-vdW": 3.04, "RPBE": 3.6}}, "rise_from_the_clean_face_eV": {"rev-vdW-DF2": 0.42, "r²SCAN+rVV10": 0.6, "optB88-vdW": 0.59, "RPBE": 1.03, "range": "0.61 eV, 92% of their mean size (0.18 eV without RPBE)", "signs": "agree"}, "in_rev-vdW-DF2": {"bonded": "C to 3 Ru (×2)", "bonded_on_the_clean_face": "C to 3 Ru (×2)", "bonds_to_the_slab_Å": {"C1–Ru(s)": [2.06, 2.13, 2.13], "C2–Ru(s)": [2.03, 2.12, 2.13]}, "own_bonds_Å": {"C1–C2": 1.36}, "bader_charge_e": -0.84, "bader_charges_e": {"C1": -0.41, "C2": -0.44}, "work_function_eV": {"the_layer_alone": 6.34, "with_it": 6.65}, "wavenumbers_cm-1": "345 361 396 426 485 1296", "to_the_nearest_spectators_Å": ["C1–C(l) 3.27", "C1–C(l) 3.28", "C1–C(l) 3.31"], "structure_Å": "C1 0.00 0.00 1.35; C2 1.18 -0.67 1.26; Ru(s) -0.20 -1.54 -0.10; Ru(s) -1.42 0.81 0.11; Ru(s) 1.24 0.95 -0.10; Ru(s) 2.54 -1.45 -0.03; C(l) -0.20 3.22 1.86; C(l) -2.81 -1.62 1.87; C(l) -2.89 1.61 1.39"}, "run_times": ["a search for a fragment's layers with the learned potential PET-MAD (104 atoms): 2,716 s on 16 vCPUs (AMD EPYC).", "anneals by molecular dynamics, and relaxations with a learned potential, and not DFT (80 atoms): 136 s on one shared H100.", "relaxations with a learned potential, and not DFT, 2 runs (80 to 82 atoms): 2 to 3 s each on one shared H100.", "rev-vdW-DF2 relaxation of a slab in our DFT code, 10 runs (80 to 82 atoms): 74 to 491 s each on 16 vCPUs (AMD EPYC, Intel Xeon).", "rev-vdW-DF2 single point on a slab in our DFT code, with a search for lower electronic states, 3 runs (80 to 82 atoms): 24 to 256 s each on 16 vCPUs (AMD EPYC).", "a search for a fragment's poses with the learned potential PET-MAD (66 atoms): 89 s on 16 vCPUs (AMD EPYC).", "a search for a fragment's poses among spectators with the learned potential PET-MAD (82 atoms): 274 s on 16 vCPUs (Intel Xeon).", "r²SCAN+rVV10 single point on a slab in our DFT code, with a search for lower electronic states, 2 runs (80 to 82 atoms): 116 to 118 s each on 16 vCPUs (AMD EPYC).", "optB88-vdW single point on a slab in our DFT code, with a search for lower electronic states, 2 runs (80 to 82 atoms): 41 to 94 s each on 16 vCPUs (AMD EPYC, Intel Xeon).", "RPBE single point on a slab in our DFT code, with a search for lower electronic states, 2 runs (80 to 82 atoms): 36 to 40 s each on 16 vCPUs (AMD EPYC).", "rev-vdW-DF2 force constants of an adsorbate by finite differences in our DFT code (82 atoms): 184 s on 16 vCPUs (AMD EPYC)."]}